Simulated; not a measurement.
{"formula": "Ca2YAg3", "space_group": "P4/mmm", "property": "plasma frequency and Fermi velocity", "method": {"name": "r²SCAN", "program": "The DFT code and BoltzTraP2 26.3.1", "known_error": "In our tests on 28 metals, its plasma frequencies missed the measured ones by 13% in the median and were mostly too high, most of all in the magnets Fe and FeSn, at 1.7 and 2.6 times the measured."}, "notes": ["BoltzTraP2 interpolated the bands from 860 irreducible k-points. The sums over the Fermi surface are at 300 K, without spin–orbit coupling. The plasma frequency is Drude's, unscreened. All electrons are taken to have one mean free path λ, which isn't calculated. Correlations that make electrons heavier are left out."], "structure": {"cell": {"a": 3.666, "c": 11.009}, "sites": [["Ca", "2g", 0, 0, 0.3308], ["Y", "1a", 0, 0, 0], ["Ag", "1d", 0.5, 0.5, 0.5], ["Ag", "2h", 0.5, 0.5, 0.1524]], "relaxed_in": "r²SCAN", "starting_structure": "a calculated one from the Alexandria database"}, "values": {"plasma_frequency_eV": 4.88, "rms_fermi_velocity_1e5_m_per_s": 5.57, "resistivity_times_mean_free_path_1e-16_ohm_m2": 12.5, "lowest_plasma_frequency_eV": 3.98, "highest_plasma_frequency_eV": 5.28, "resistivity_times_mean_free_path_along_best_axis_1e-16_ohm_m2": 11.4, "resistivity_times_mean_free_path_along_worst_axis_1e-16_ohm_m2": 15.6}, "ground_state": {"method": "r²SCAN", "program": "dft", "energy_above_hull_meV_per_atom": 21, "magnetic_order": "none"}, "notes_on_the_results": {"notes": ["The plasma frequency is 5.28 eV in the ab plane and 3.98 along c, with a root mean square of 4.88. On their own k-mesh, these sums have 0.72 states per eV and atom at the Fermi level.", "The resistivity times λ is 11.4 × 10⁻¹⁶ Ω m² in the ab plane and 15.6 along c, with a harmonic mean of 12.5."]}, "run_times": {"this_property": ["r²SCAN single point with band energies, 2 runs (6 atoms, 288 k-points): 26 s (bands at 60 k-points) and 34 s (bands at 140 k-points) on 4 vCPUs (Intel Xeon).", "r²SCAN single point with band energies, 5 runs (6 atoms, 288 k-points): from 9 s (bands at 355 k-points) to 16 s (bands at 860 k-points) on 16 vCPUs (AMD EPYC), summing to 64 s.", "BoltzTraP2, band interpolation and Boltzmann transport, 4 runs (6 atoms, 6 bands): from 8 s (60 irreducible k-points) to 17 s (860 irreducible k-points) on 4 vCPUs, summing to 48 s.", "Together these used 24 vCPU-minutes."]}}